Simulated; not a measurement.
{"formula": "CsAu(NH3)", "space_group": "C2/c", "property": "Seebeck coefficient against doping and temperature", "of": {"carriers": "electrons"}, "method": {"name": "Boltzmann equation at a constant relaxation time, on HSE06's bands with spin–orbit coupling, as our own script fitted them to its levels and r²SCAN's", "program": "The DFT code and BoltzTraP2 26.3.1", "known_error": "In our only tests with gaps over 1 eV in r²SCAN, on three oxides and TiCoSb, whose gaps reach 2.2 eV, it fell short of all 14 measured coefficients, typically by a third. Our checks add no k-points between the lines that a note describes, so a value can occasionally be off by several times what they show, above all where many bands cross near an edge, as in a supercell."}, "notes": ["Each mass is that of one parabolic band with as many electrons and the same conductivity or Seebeck coefficient. Those are of the electrons alone, and count the undoped crystal's own among them.", "The values without an axis are for grains of all orientations side by side. In so low a symmetry the axes are the conductivity's principal ones, which are found anew at each doping and temperature.", "While one sign of carrier conducts, the coefficient depends on how the relaxation time changes with energy, and not on its length. The second set of values has scattering in proportion to the density of states, which in doped crystals missed measurements by more, nearly always falling short, and sometimes had the wrong sign.", "The highest power factor is sought among the dopings of 10¹⁷ to 10²¹ per cm³ that give the coefficient the carriers' own sign, and leave the Fermi level within 0.5 eV of the gap.", "Doping only moves the Fermi level in the static crystal's bands, which is crude at 10²¹ per cm³. Phonon drag and polarons are left out, and whether the crystal can be so doped or so heated isn't calculated."], "caution": "Some of these results are doubtful; see the notes after them.", "structure": {"cell": {"a": 7.623, "b": 7.007, "c": 16.654, "beta": 103.5}, "sites": [["Cs", "8f", 0.0717, 0.1258, 0.3949], ["Au", "8f", 0.102, 0.3753, 0.951], ["N", "8f", 0.2222, 0.519, 0.2489], ["H", "8f", 0.1695, 0.4542, 0.7991], ["H", "8f", 0.2466, 0.376, 0.2493], ["H", "8f", 0.1207, 0.4554, 0.6975]], "relaxed_in": "r²SCAN", "starting_structure": "a measured one from the Crystallography Open Database"}, "values": {"net_doping_per_cm3": [1e+18, 1e+19, 1e+20, 1e+21], "seebeck_coefficient_microvolt_per_K": {"300 K": [-525, -330, -159, -30], "600 K": [-622, -424, -232, -69], "900 K": [-619, -471, -276, -102]}, "seebeck_coefficient_with_scattering_by_density_of_states_microvolt_per_K": {"300 K": [-449, -254, -93, -33], "600 K": [-568, -371, -190, -58], "900 K": [-550, -433, -244, -79]}, "seebeck_coefficient_by_axis_microvolt_per_K": {"best conducting": {"300 K": [-528, -334, -164, -35], "600 K": [-630, -432, -241, -74], "900 K": [-632, -480, -285, -105]}, "second": {"300 K": [-528, -333, -164, -36], "600 K": [-631, -434, -242, -79], "900 K": [-606, -483, -288, -113]}, "third": {"300 K": [-515, -319, -143, 18], "600 K": [-590, -392, -196, -8], "900 K": [-617, -424, -225, -35]}}, "conductivity_over_relaxation_time_1e18_per_ohm_m_s": {"300 K": [0.056, 0.55, 4.9, 33], "600 K": [0.044, 0.44, 4.2, 34], "900 K": [0.042, 0.39, 3.9, 34]}, "conductivity_over_relaxation_time_by_axis_1e18_per_ohm_m_s": {"best conducting": {"300 K": [0.065, 0.64, 5.8, 46], "600 K": [0.054, 0.54, 5.2, 47], "900 K": [0.054, 0.51, 5.0, 47]}, "second": {"300 K": [0.06, 0.59, 5.3, 42], "600 K": [0.05, 0.5, 4.8, 44], "900 K": [0.051, 0.47, 4.6, 45]}, "third": {"300 K": [0.042, 0.41, 3.5, 10], "600 K": [0.028, 0.28, 2.6, 10], "900 K": [0.022, 0.21, 1.9, 9.6]}}, "undoped_seebeck_coefficient_microvolt_per_K": {"600 K": -19, "900 K": -26}, "undoped_seebeck_coefficient_with_scattering_by_density_of_states_microvolt_per_K": {"600 K": 228, "900 K": 183}, "undoped_seebeck_coefficient_by_axis_microvolt_per_K": {"best conducting": {"600 K": 228, "900 K": 135}, "second": {"600 K": -41, "900 K": -70}, "third": {"600 K": -1040, "900 K": -703}}, "undoped_conductivity_over_relaxation_time_1e18_per_ohm_m_s": {"600 K": 0.00027, "900 K": 0.014}, "undoped_conductivity_over_relaxation_time_by_axis_1e18_per_ohm_m_s": {"best conducting": {"600 K": 0.0004, "900 K": 0.022}, "second": {"600 K": 0.00033, "900 K": 0.018}, "third": {"600 K": 9e-05, "900 K": 0.004}}, "undoped_carriers_of_each_sign_per_cm3": {"600 K": 3100000000000000.0, "900 K": 1.8e+17}, "fermi_level_above_the_conduction_band_bottom_eV": {"300 K": [-0.09, -0.03, 0.04, 0.23], "600 K": [-0.25, -0.13, 0.0, 0.23], "900 K": [-0.42, -0.24, -0.06, 0.22]}, "conductivity_mass_in_electron_masses": {"300 K": [0.5, 0.51, 0.58, 0.85], "600 K": [0.64, 0.64, 0.67, 0.84], "900 K": [0.71, 0.71, 0.73, 0.84]}, "seebeck_mass_in_electron_masses": {"300 K": [1.3, 1.3, 1.4, 0.99], "600 K": [1.4, 1.4, 1.4, 1.2], "900 K": [1.3, 1.3, 1.3, 1.2]}, "highest_power_factor_over_relaxation_time_1e10_W_per_m_K2_s": {"300 K": 12, "600 K": 26, "900 K": 39}, "doping_at_that_power_factor_per_cm3": {"300 K": 1e+20, "600 K": 2e+20, "900 K": 4e+20}, "seebeck_coefficient_at_that_power_factor_microvolt_per_K": {"300 K": -138, "600 K": -166, "900 K": -165}, "gap_of_these_bands_eV": 1.08}, "ground_state": {"method": "r²SCAN", "program": "dft", "energy_above_hull_meV_per_atom": 12, "magnetic_order": "none"}, "notes_on_the_results": {"notes": ["The bands are r²SCAN's, corrected by a fit to HSE06's own levels at 36 k-points. Near the edges the fit misses a point that is left out of it by about 2 meV, on average.", "The bands have a gap of 1.08 eV, against a gap of 1.06 eV in r²SCAN with spin–orbit coupling.", "The sums count the calculated bands' states within 1.2 eV of the band edges, with BoltzTraP2's limit on the Fermi function's argument (fd._FD_XMAX) set to 60. For the second set, our script finds the mean squared velocity at each energy in bins of 0.005 meV, on up to eight randomly shifted k-meshes.", "BoltzTraP2 interpolated the bands from 1,198 k-points that symmetry leaves distinct, and misses further points near the edges by about 1 meV. The crystal's lattice planes lie up to 16.2 Å apart, so each k-point near a band edge was put on a line of 16 across the zone, at right angles to those planes. As a check, the sums were repeated with lines of half as many, and with a Fourier series that is smoother from one line to the next, each time with other random shifts. That changes the given tables of Seebeck coefficients and conductivities by 2% or less, with a coefficient's size taken as at least 86 μV/K and at most 500.", "The undoped crystal's own electrons and holes change the coefficient by 10 μV/K or more up to 10¹⁸ per cm³ at 900 K, and the second set's often at heavier doping and lower temperature too. Those values hang on the gap, and on giving electrons and holes the same relaxation time.", "The undoped values hang on the gap, and the coefficient above all on the assumption that electrons and holes have the same relaxation time. At 600 and 900 K the two sets disagree even in its sign, so the bands alone don't settle it. At 600 K they hold only for a perfect crystal, since a real one's defects can outnumber so few carriers. At 300 K so few carriers cross the gap that they aren't given.", "The remaining notes are on the crystal's structure and ground state.", "At its size, the gap in r²SCAN is typically 20 to 40% too narrow, by our tests, and can be under half the real one."]}, "run_times": {"this_property": ["r²SCAN+SOC single point with band energies, 8 runs (24 atoms, 24 k-points): from 14 s (bands at 6 k-points) to 67 s (bands at 87 k-points) on 16 vCPUs (AMD EPYC), summing to 5.9 min.", "Gaussian-process model of a hybrid's correction to the bands, 3 runs: 1 to 2 s each on 4 vCPUs (Intel Xeon), summing to 4 s.", "HSE06+SOC single point with band energies, 3 runs (24 atoms, 15 k-points, light settings): from 73 s (bands at 9 k-points) to 80 s (bands at 12 k-points) on 32 vCPUs (AMD EPYC), summing to 3.9 min.", "r²SCAN+SOC single point with band energies, 8 runs (24 atoms, 24 k-points): from 54 s to 3.2 min (both of those: bands at 100 k-points) on 16 vCPUs (Intel Xeon), summing to 17 min.", "BoltzTraP2, band interpolation and Boltzmann transport, 3 runs (24 atoms, 6 bands): from 6 s (606 irreducible k-points) to 31 s (1,198 irreducible k-points) on 4 vCPUs (AMD EPYC), summing to 62 s.", "Together these used 8.4 vCPU-hours."]}}